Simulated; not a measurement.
{"formula": "Ni3Fe2Ti(PO4)6", "space_group": "R3", "property": "band gap", "method": {"name": "HSE06, without phonons or spin–orbit coupling", "program": "dft", "known_error": "In our tests HSE06 left no gap in two magnets that are measured to have one of about 1 eV or more."}, "notes": ["The calculation keeps the crystal's symmetry, so it could miss a gap that needs orbitals or charges to order, or atoms to pair.", "The remaining notes are on the crystal's structure and ground state.", "r²SCAN+U can choose the wrong magnetic order, or give one to a crystal that really has none."], "caution": "The crystal's structure or ground state is in some doubt; see the notes after the results.", "values": {"band_gap_eV": 0.0, "sizes_of_the_largest_moments_within_atomic_spheres_μB": {"Fe": 4.14, "Ni": 1.85, "O": 0.19}}, "structure": {"cell": {"a": 8.557, "c": 20.073}, "sites": [["Ni", "3a", 0, 0, 0], ["Ni", "3a", 0, 0, 0.2167], ["Ni", "3a", 0, 0, 0.5001], ["Fe", "3a", 0, 0, 0.3584], ["Fe", "3a", 0, 0, 0.8596], ["Ti", "3a", 0, 0, 0.7114], ["P", "9b", -0.0001, 0.7023, 0.1079], ["P", "9b", 0.0378, 0.3686, 0.2724], ["O", "9b", 0.0065, 0.8337, 0.784], ["O", "9b", 0.0063, 0.1791, 0.2898], ["O", "9b", 0.0041, 0.8004, 0.1709], ["O", "9b", 0.0176, 0.1975, 0.6669], ["O", "9b", 0.1424, 0.6818, 0.7132], ["O", "9b", 0.153, 0.4497, 0.2115], ["O", "9b", 0.164, 0.6744, 0.096], ["O", "9b", 0.1685, 0.4809, 0.5934]], "relaxed_in": "r²SCAN+U (U = 2.4 eV on Ni, 2.5 eV on Fe and 1.4 eV on Ti)", "starting_structure": "a calculated one from the Materials Project"}, "ground_state": {"method": "r²SCAN+U", "program": "dft", "energy_above_hull_meV_per_atom": 110, "band_gap_eV": 0.07, "magnetic_order": "antiferromagnetic", "kind_of_order_is_decided_in_this_method": false}, "notes_on_the_results": {"notes": ["The bands touch, cross or nearly do, so any gap is under 0.05 eV.", "The band edges aren't followed once the gap has closed, so how far the bands overlap or have crossed is unknown.", "The remaining notes are on the crystal's structure and ground state.", "The magnetic order is undecided, since the lowest states are too close to rank with confidence.", "The Fe ions lie on a symmetry axis and, by a rough count from the net moment, may have their d level partly filled, and no run started from a Jahn–Teller distortion that alternates from ion to ion. So r²SCAN+U could have missed a gap that needs such a distortion, or an order of the orbitals or charges."]}, "run_times": {"this_property": ["HSE06 single point with band energies, 2 runs (72 atoms, 4 k-points, bands at 3 k-points, spin-polarised): 1.7 to 2.5 min each on 32 vCPUs.", "PBEsol+U single point, 2 runs (72 atoms, 4 k-points, spin-polarised): 18 to 29 s each on 4 vCPUs.", "PBEsol+U search for the lowest filling of the orbitals (72 atoms, 4 k-points, spin-polarised, light settings): 4.5 min on 4 vCPUs (Intel Xeon).", "Together these used 2.6 vCPU-hours."]}}